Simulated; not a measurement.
{"formula": "V4Rh2Pt3", "space_group": "C2/m", "property": "orbital make-up of the electronic states", "method": {"name": "r²SCAN, with Löwdin's projections of the states", "program": "our DFT code", "known_error": "In our tests on 61 crystals, our DFT code and VASP agreed within 0.05 eV on a centre and 1 point on a share nine times in ten, but another choice of orbitals often changes a share by 10 to 60% of itself, and typically moves a centre by 0.1 eV, or by 0.3 for an early metal's d and 0.7 for a metal's p."}, "notes": ["Our DFT code projects the states on free atoms' orbitals, made orthogonal by Löwdin's method, and our own script averages over energy, so counts and shares are approximate.", "A shell's centre is the mean energy of the middle 80% of its filled states, over all its element's atoms, and its marks are the means around their 10% and 90% points. Its count includes its share of the bonds, so a formally empty shell has one too.", "Energies are from the Fermi level, and states are counted down to −12 eV, or −17 for V 3d. A shell may have gaps between its marks, so its centre is a mean and needn't be a level. Weight in a distant band can pull a mark far out, and the centre too.", "Densities of states are of both spins, and are converged to about 5%, except beside narrow peaks and in dips. Those at the Fermi level are averaged over about 0.1 eV, so beside a steep edge they take in its tail.", "The rest of the states lies in shells that aren't named, such as most elements' outer s, or in no orbital, as between the atoms. Most metals' empty p shells aren't projected on, so their neighbours' counts and shares take in part of that weight.", "These states are calculated without spin–orbit coupling, which would split Pt 5d.", "The remaining notes are on the crystal's structure and ground state.", "r²SCAN can give a metal moments that are too large, or that the real one lacks, and can choose the wrong order."], "values": {"filled_shells": {"V 3d": {"electrons_per_atom": 3.8, "centre_eV": -2.03, "lower_mark_eV": -5.2, "upper_mark_eV": -0.3}, "Rh 4d": {"electrons_per_atom": 8.3, "centre_eV": -3.15, "lower_mark_eV": -5.6, "upper_mark_eV": -1.2}, "Pt 5d": {"electrons_per_atom": 8.9, "centre_eV": -4.24, "lower_mark_eV": -5.9, "upper_mark_eV": -1.8}}, "states_at_the_fermi_level_per_eV_per_atom": 0.76, "mean_states_per_eV_per_atom_in_ranges_from_the_fermi_level": {"−1.5 to 0 eV": 0.95, "−0.3 to 0 eV": 0.77, "0 to 0.3 eV": 0.86, "0 to 1.5 eV": 1.13}, "shares_at_the_fermi_level_percent": {"V 3d": 64, "Pt 5d": 13, "Rh 4d": 13, "the rest": 10}, "states_at_the_fermi_level_per_eV_per_atom_of_its_element": {"V 3d": 1.1, "Rh 4d": 0.44, "Pt 5d": 0.3}}, "structure": {"cell": {"a": 11.575, "b": 3.823, "c": 6.072, "beta": 107.95}, "sites": [["V", "4i", 0.2219, 0, 0.3142], ["V", "4i", 0.4501, 0, 0.68], ["Rh", "4i", 0.3324, 0, 0.9834], ["Pt", "2a", 0, 0, 0], ["Pt", "4i", 0.1135, 0, 0.6528]], "relaxed_in": "r²SCAN", "starting_structure": "a calculated one from the Alexandria database"}, "ground_state": {"method": "r²SCAN", "program": "our DFT code", "energy_above_hull_meV_per_atom": 111, "magnetic_order": "antiferromagnetic"}, "notes_on_the_results": {"notes": ["Within 1.5 eV of the Fermi level the density of states, per eV and atom and averaged over about 0.1 eV, is highest (1.33) at +1.25 eV. Within 1.5 eV of the Fermi level it is lowest (0.74) at −0.25 eV."]}, "run_times": {"this_property": ["Our DFT code, r²SCAN single point with density of states (9 atoms, 600 k-points, 3,888-point k-mesh for the density of states, spin-polarised): 7.2 min on 16 vCPUs (Intel Xeon)."]}}